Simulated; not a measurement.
{"material": "amorphous SiO₂/largely crystalline HfO₂ with an oxide layer of 75% B and 25% La", "family": "dipole layers between amorphous silica and largely crystalline hafnia", "design": {"dopant": "B", "codopant": "La", "share": 25}, "added_cations_1e14_per_cm2": {"B": 5.44, "La": 1.81}, "method": "Learned potentials made this structure. NEP89 quenched the two films, and PET-MAD relaxed them, and then, with every mass set to 25 u, melted the middle of the stack at 5000 K, held it at 3200 K for 4.5 ps, cooled it to 1400 K in 9 ps and then to 100 K, and relaxed it. r²SCAN at 500 eV (PAW, Γ point, dipole correction) then relaxed it for up to 12 steps, towards 0.12 eV/Å. Atoms tagged 0 stayed where the potentials put them, and those tagged 2 moved as one body. The undoped stacks' and crystalline oxides' values were calculated beforehand in the DFT code, with the same PAW files. A threshold shift is the vacuum step of a blank, which is the same stack with a layer of HfO₂, less this stack's.", "check_against_measurements": "This method missed its check: for six elements, differences between mean shifts were 0.32 V off, where 0.25 was allowed and predicting no change gives 0.44. That supports a large change's direction, and not its size. The other quantities are unchecked.", "limits": "There is no silicon channel, gate metal or fixed charge, and the layer was put at the interface by hand. The potentials have no explicit long-range electrostatics. PET-MAD's energies favour large dipoles more than r²SCAN's do, so it probably exaggerates differences between layers. The slab's free faces can set its gap. The melt's height is fixed by an assumed volume for each oxide, which the added thickness mostly repeats.", "note": "This is one small glass. Its step scatters from glass to glass by 0.6 to 1.2 V, depending on the layer, so only the mean of many is a prediction. A state's shares are as the DFT code divides it among the atoms, and another division would give other shares.", "zero_of_the_shifts": "The blank only adds HfO₂ to HfO₂, which should shift nothing, yet its vacuum step lies 0.26 ± 0.05 V from that of the stack with no layer, for an unknown cause. So the zero of these shifts is unsure by about that much, and those from the blank were mostly more negative than the measured ones.", "threshold_shift_of_all_cells_V": {"mean": -0.348, "standard_error": 0.078, "cells": 126, "mean_from_the_stack_with_no_layer": -0.085}, "r2SCAN": {"vacuum_step_hafnia_less_silica_eV": -0.76, "slab_gap_eV": 4.348, "highest_filled_state_shares": {"Si": 0.0, "O": 0.9, "Hf": 0.01, "B": 0.02, "La": 0.06}, "lowest_empty_state_shares": {"Si": 0.0, "O": 0.4, "Hf": 0.6, "B": 0.0, "La": 0.0}, "threshold_shift_V": -0.768, "largest_force_left_eV_per_angstrom": 0.697, "dopants": {"B": {"effective_coordination_number": 2.98, "oxygen_bond_angstrom": 1.371, "share_of_its_oxygens_on_Si": 0.31, "share_of_its_oxygens_on_Hf": 0.44}, "La": {"effective_coordination_number": 5.82, "oxygen_bond_angstrom": 2.429, "share_of_its_oxygens_on_Si": 0.0, "share_of_its_oxygens_on_Hf": 0.82}}, "Si_O_Si_bridges": 45, "oxygens_on_one_Si": 6, "O_O_bonds": 0}, "structure_from_the_learned_potentials": {"cell_angstrom": [10.5, 10.5, 29.0], "elements": "Si O O O O O O O O O Si O Si O O Si Si Si O O O O Si O O O O O Si O O Si O O O Si Si O O O O O O O O Si O Si O O Si Si Si O Si Si Si Si O O Si O O Si O O O Si O O Si O O O Hf Hf Hf O O Hf Hf O O O O Hf O O O Hf O O Hf O O O Hf O O Hf Hf Hf O Hf O O O O Hf O Hf O O O Hf Hf O O O O Hf O Hf O Hf O O O O Hf O O O O O O O Hf O O O O Hf Hf O O B O B O O O O O O O La O La B B B B O", "tags": "10111111100010110000100100100100111111000100100010111111100011001100011121121111111122221112121212122121122122222111212221212212122211211121122211111111111111111111", "positions_angstrom": [[6.71, 4.474, 12.332], [1.604, 3.578, 8.677], [8.784, 1.5, 10.066], [1.301, 2.462, 11.012], [7.765, 5.579, 11.876], [7.992, 9.606, 9.76], [7.295, 0.336, 11.975], [3.935, 6.669, 10.585], [5.375, 9.712, 10.646], [5.848, 6.997, 9.04], [1.526, 3.075, 7.144], [8.261, 9.441, 5.413], [8.215, 1.744, 11.597], [1.726, 1.472, 7.079], [9.753, 7.272, 11.738], [2.342, 7.05, 13.469], [8.939, 3.014, 6.059], [4.393, 4.19, 7.086], [9.164, 0.213, 7.536], [5.529, 4.785, 6.028], [3.508, 1.119, 10.327], [5.599, 0.946, 6.241], [9.341, 0.075, 5.918], [2.566, 8.618, 13.827], [7.541, 5.536, 7.597], [2.897, 3.779, 6.48], [3.495, 2.235, 12.649], [0.413, 10.182, 5.656], [8.28, 0.438, 8.856], [1.657, 6.956, 12.022], [4.138, 5.215, 8.319], [7.196, 8.347, 6.045], [0.392, 5.07, 10.549], [7.234, 8.168, 11.746], [1.85, 0.242, 12.348], [2.309, 10.211, 13.83], [2.06, 8.388, 8.962], [5.276, 4.672, 11.672], [1.435, 9.415, 7.896], [3.192, 10.084, 6.008], [8.231, 4.339, 5.356], [9.07, 1.653, 12.949], [5.116, 2.912, 7.782], [6.744, 0.899, 8.571], [8.406, 6.787, 9.728], [7.1, 5.345, 6.038], [7.702, 2.66, 7.083], [7.386, 6.855, 8.541], [2.839, 9.208, 10.113], [7.171, 6.848, 5.357], [1.502, 3.905, 10.271], [4.294, 6.624, 9.025], [2.496, 1.515, 11.563], [7.273, 3.058, 11.756], [4.082, 10.196, 9.807], [8.243, 6.975, 11.319], [6.929, 9.558, 10.993], [1.708, 10.411, 6.64], [7.702, 8.119, 7.574], [9.097, 1.572, 5.267], [3.882, 5.469, 11.665], [3.648, 6.103, 13.148], [4.488, 10.1, 8.237], [6.295, 1.896, 7.38], [0.9, 7.465, 9.587], [3.78, 0.37, 14.121], [5.653, 8.899, 6.063], [4.717, 10.113, 6.628], [10.487, 3.394, 6.57], [2.837, 4.438, 10.999], [0.529, 6.653, 10.95], [3.238, 7.548, 8.213], [4.781, 5.837, 23.732], [9.157, 2.325, 19.822], [10.432, 5.881, 18.17], [6.219, 9.34, 22.206], [7.914, 0.412, 14.204], [6.529, 2.25, 20.053], [10.286, 4.912, 14.026], [7.931, 0.573, 19.627], [2.43, 7.53, 19.628], [1.291, 0.416, 18.063], [9.333, 0.517, 18.112], [6.394, 7.672, 18.248], [2.339, 5.839, 23.681], [0.969, 2.339, 22.201], [10.031, 9.339, 23.732], [5.105, 0.59, 21.915], [3.578, 6.015, 19.175], [5.519, 2.251, 18.163], [5.186, 8.702, 16.268], [10.354, 7.589, 21.918], [5.392, 9.441, 18.191], [5.106, 7.588, 21.919], [9.193, 7.673, 18.034], [10.355, 4.09, 21.917], [10.354, 9.294, 18.479], [2.339, 2.339, 23.674], [6.452, 9.446, 20.061], [8.885, 4.088, 23.31], [6.222, 2.339, 22.211], [7.975, 4.035, 19.6], [10.031, 5.838, 23.732], [7.827, 7.525, 19.61], [1.163, 5.852, 20.089], [5.105, 4.088, 21.918], [2.38, 0.587, 21.719], [9.338, 3.96, 17.885], [0.97, 5.84, 22.206], [2.339, 9.343, 23.679], [3.633, 4.086, 23.307], [7.59, 2.342, 23.688], [7.633, 4.084, 21.726], [3.701, 9.026, 19.282], [2.516, 4.238, 19.577], [0.059, 2.26, 18.234], [7.632, 0.594, 21.726], [1.536, 2.282, 19.928], [7.632, 7.589, 21.725], [4.78, 9.338, 23.73], [3.633, 0.587, 23.304], [6.682, 0.501, 17.968], [6.219, 5.838, 22.208], [6.64, 4.77, 13.949], [3.634, 7.587, 23.308], [7.59, 9.342, 23.679], [0.01, 1.999, 16.117], [2.383, 4.09, 21.72], [1.324, 0.302, 14.96], [8.884, 7.588, 23.308], [10.033, 2.337, 23.73], [10.354, 0.588, 21.914], [9.024, 5.792, 19.674], [7.133, 5.636, 16.03], [4.78, 2.336, 23.733], [4.146, 3.529, 18.779], [1.209, 9.33, 20.1], [2.555, 0.409, 19.54], [7.59, 5.84, 23.681], [1.531, 6.452, 14.706], [6.538, 5.751, 20.05], [2.382, 7.588, 21.724], [0.97, 9.339, 22.204], [8.885, 0.588, 23.309], [1.202, 7.622, 18.079], [5.987, 7.119, 14.574], [0.379, 5.722, 14.911], [6.762, 9.373, 14.618], [5.969, 8.406, 15.19], [7.291, 1.947, 15.326], [5.481, 1.954, 13.898], [6.798, 3.841, 18.009], [9.515, 0.023, 15.203], [4.154, 0.767, 18.435], [1.284, 4.148, 18.067], [9.007, 9.3, 19.975], [8.836, 3.944, 15.494], [10.307, 5.808, 16.175], [5.418, 5.654, 17.777], [4.215, 1.53, 13.569], [0.129, 0.808, 15.431], [5.925, 2.204, 15.182], [6.58, 5.914, 14.843], [5.157, 2.606, 16.185]]}, "structure_after_r2SCAN": {"cell_angstrom": [10.5, 10.5, 29.0], "elements": "Si O O O O O O O O O Si O Si O O Si Si Si O O O O Si O O O O O Si O O Si O O O Si Si O O O O O O O O Si O Si O O Si Si Si O Si Si Si Si O O Si O O Si O O O Si O O Si O O O Hf Hf Hf O O Hf Hf O O O O Hf O O O Hf O O Hf O O O Hf O O Hf Hf Hf O Hf O O O O Hf O Hf O O O Hf Hf O O O O Hf O Hf O Hf O O O O Hf O O O O O O O Hf O O O O Hf Hf O O B O B O O O O O O O La O La B B B B O", "tags": "10111111100010110000100100100100111111000100100010111111100011001100011121121111111122221112121212122121122122222111212221212212122211211121122211111111111111111111", "positions_angstrom": [[6.967, 4.289, 12.364], [1.604, 3.578, 8.677], [8.901, 1.451, 9.995], [1.482, 2.359, 11.076], [7.866, 5.49, 11.823], [8.01, 9.588, 9.736], [7.44, 0.248, 11.99], [4.076, 6.508, 10.661], [5.442, 9.62, 10.653], [5.848, 6.997, 9.04], [1.526, 3.075, 7.144], [8.261, 9.441, 5.413], [8.436, 1.587, 11.558], [1.726, 1.472, 7.079], [9.844, 7.16, 11.756], [2.603, 6.891, 13.443], [8.939, 3.014, 6.059], [4.393, 4.19, 7.086], [9.164, 0.213, 7.536], [5.529, 4.785, 6.028], [3.736, 1.132, 10.426], [5.599, 0.946, 6.241], [9.341, 0.075, 5.918], [3.162, 8.377, 13.683], [7.541, 5.536, 7.597], [2.897, 3.779, 6.48], [3.642, 2.226, 12.816], [0.413, 10.182, 5.656], [8.28, 0.438, 8.856], [1.797, 6.967, 12.062], [4.138, 5.215, 8.319], [7.196, 8.347, 6.045], [0.618, 5.008, 10.646], [7.329, 8.1, 11.731], [2.2, 0.118, 12.441], [2.875, 9.952, 13.773], [2.074, 8.417, 8.996], [5.5, 4.457, 11.744], [1.435, 9.415, 7.896], [3.192, 10.084, 6.008], [8.231, 4.339, 5.356], [9.488, 1.354, 12.722], [5.116, 2.912, 7.782], [6.744, 0.899, 8.571], [8.437, 6.774, 9.706], [7.1, 5.345, 6.038], [7.702, 2.66, 7.083], [7.386, 6.855, 8.541], [2.861, 9.271, 10.118], [7.171, 6.848, 5.357], [1.659, 3.796, 10.296], [4.312, 6.59, 9.078], [2.721, 1.474, 11.679], [7.554, 2.91, 11.757], [4.167, 10.187, 9.831], [8.333, 6.899, 11.309], [6.999, 9.495, 11.002], [1.708, 10.411, 6.64], [7.702, 8.119, 7.574], [9.097, 1.572, 5.267], [4.098, 5.225, 11.656], [3.757, 5.789, 13.133], [4.488, 10.1, 8.237], [6.295, 1.896, 7.38], [0.953, 7.464, 9.648], [4.308, 0.206, 13.962], [5.653, 8.899, 6.063], [4.717, 10.113, 6.628], [10.487, 3.394, 6.57], [3.09, 4.228, 10.894], [0.67, 6.604, 11.009], [3.256, 7.542, 8.308], [6.086, 5.03, 23.9], [10.433, 1.536, 19.983], [11.689, 5.096, 18.393], [7.525, 8.533, 22.374], [8.538, 0.102, 14.097], [7.828, 1.497, 20.194], [10.722, 4.59, 14.237], [9.202, -0.197, 19.771], [3.684, 6.754, 19.79], [2.545, -0.322, 18.229], [10.584, -0.275, 18.232], [7.641, 6.919, 18.372], [3.644, 5.032, 23.849], [2.274, 1.532, 22.368], [11.337, 8.532, 23.9], [6.41, -0.217, 22.082], [4.759, 5.223, 19.231], [6.744, 1.507, 18.328], [6.273, 8.174, 16.454], [11.659, 6.782, 22.086], [6.637, 8.699, 18.371], [6.411, 6.781, 22.087], [10.45, 6.887, 18.212], [11.66, 3.283, 22.084], [11.614, 8.515, 18.631], [3.644, 1.533, 23.842], [7.742, 8.659, 20.218], [10.19, 3.281, 23.477], [7.528, 1.532, 22.379], [9.222, 3.272, 19.767], [11.337, 5.032, 23.9], [9.075, 6.764, 19.761], [2.433, 5.056, 20.261], [6.41, 3.281, 22.086], [3.686, -0.22, 21.887], [10.592, 3.256, 18.155], [2.276, 5.033, 22.374], [3.644, 8.536, 23.847], [4.938, 3.28, 23.475], [8.895, 1.535, 23.856], [8.938, 3.278, 21.893], [4.949, 8.25, 19.44], [3.781, 3.435, 19.767], [1.315, 1.517, 18.429], [8.938, -0.212, 21.893], [2.799, 1.493, 20.122], [8.937, 6.782, 21.892], [6.085, 8.531, 23.898], [4.938, -0.22, 23.472], [7.927, -0.216, 18.128], [7.524, 5.031, 22.376], [7.087, 4.424, 13.965], [4.939, 6.78, 23.476], [8.895, 8.536, 23.847], [1.027, 1.526, 16.346], [3.688, 3.284, 21.888], [1.97, -0.26, 15.048], [10.19, 6.782, 23.476], [11.338, 1.531, 23.897], [11.659, -0.218, 22.082], [10.295, 5.044, 19.899], [8.005, 5.062, 15.99], [6.086, 1.53, 23.901], [5.517, 2.746, 19.241], [2.474, 8.543, 20.254], [3.804, -0.374, 19.706], [8.895, 5.033, 23.849], [1.773, 6.416, 14.719], [7.809, 4.946, 20.183], [3.688, 6.782, 21.892], [2.275, 8.532, 22.372], [10.191, -0.218, 23.477], [2.463, 6.836, 18.24], [6.944, 6.734, 14.621], [0.973, 5.34, 15.058], [7.543, 9.011, 14.64], [6.921, 7.975, 15.277], [7.719, 1.627, 15.034], [5.565, 2.19, 14.178], [8.114, 3.055, 18.057], [10.143, 0.045, 15.16], [5.412, 0.019, 18.63], [2.559, 3.319, 18.24], [10.282, 8.528, 20.125], [9.701, 3.33, 15.856], [11.428, 5.018, 16.399], [6.633, 4.865, 17.978], [4.49, 1.547, 13.67], [0.898, 0.44, 15.53], [6.396, 2.013, 15.27], [7.371, 5.459, 14.865], [6.01, 2.228, 16.545]]}, "run_times": ["melt and quench of 2 cells with the learned potential PET-MAD, 64 runs (164 atoms): 2,804 to 8,060 s each on 4 vCPUs (AMD EPYC, Intel Xeon).", "r²SCAN relaxation, 128 runs (164 atoms): 140 to 1,223 s each on 16 vCPUs (AMD EPYC, Intel Xeon).", "HSE06 single point, 4 runs (164 atoms): 433 to 554 s each on 16 vCPUs (AMD EPYC)."]}